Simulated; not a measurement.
{"formula": "BeF2", "space_group": "P6_222", "property": "large polarons", "method": {"name": "r²SCAN, by Fröhlich's model and Feynman's solution of it, from the band masses, the Born charges and the vibrations at Γ", "program": "dft", "known_error": "In our tests on six simple semiconductors and halides, the electrons' coupling lay within 20% of the value that follows from measurements in five (listed by Devreese, arXiv:cond-mat/0004497) and was half of it in CuCl (whose measured phonon we took from memory), and holes, edges of d or f bands and compounds of Pb, Bi or Po weren't tested."}, "notes": ["Masses are in electron masses, at the polar phonons' energy from each band edge, and α is the Fröhlich coupling. The model leaves out short-range forces, which can trap a carrier whatever its α.", "Here k is in the reciprocal vectors of the cell that is given.", "The remaining notes are on the crystal's structure and ground state.", "A real form can lie above another if it is made at high pressure or temperature. DFT can also misrank two forms, as r²SCAN puts rutile above anatase, and hcp Co above bcc.", "The gap of a halide in r²SCAN is typically 25 to 35% too narrow, by our tests."], "caution": "Some of these results are doubtful; see the notes after them.", "values": {"electron_frohlich_coupling": null, "electron_polaron_binding_meV": null, "electron_polaron_mass_m_e": null, "hole_frohlich_coupling": null, "hole_polaron_binding_meV": null, "hole_polaron_mass_m_e": null, "mean_longitudinal_polar_phonon_meV": null}, "structure": {"cell": {"a": 4.862, "c": 5.33}, "sites": [["Be", "3c", 0.5, 0, 0], ["F", "6j", 0.2093, 0.4186, 0.5]], "relaxed_in": "r²SCAN", "starting_structure": "a calculated one from the Materials Project"}, "ground_state": {"method": "r²SCAN", "program": "dft", "energy_above_hull_meV_per_atom": 10, "magnetic_order": "none"}, "notes_on_the_results": {"notes": ["A vibration at Γ is imaginary, at 61i cm⁻¹, so the crystal would distort. That vibration's kinetic energy is 97% F.", "ε∞ is 1.71. What follows is for the undistorted crystal, and leaves out any vibration that stays imaginary with the long wave's own field. By the others, 1/ε∞ − 1/ε₀, as a mean over directions, is 0.278. The longitudinal polar modes that screen most lie between 50 and 122 meV. Of all this, only ε∞ counts as a value.", "Electrons, at Γ: the conductivity mass is 0.67, and α uses ⟨√m⟩² = 0.67. Summed over the polar modes, α is 2.74, and with a mean phonon of 100 meV the length √(ħ/2mω) is 7.5 Å. The polaron is bound by 285 meV, and its mass is 1.2. None of these numbers for the electrons counts as a value, since the crystal would distort.", "Holes, at M: the conductivity mass is 7.3, and α uses ⟨√m⟩² = 8.6. Summed over the polar modes, α is 9.77, and with a mean phonon of 100 meV the length √(ħ/2mω) is 2.1 Å. The polaron is bound by 1300 meV, and its mass is 1200. By direction and band, the masses run from about 4.5 to 14 or more, so one mass stands for them only roughly. The polaron's binding and mass are unsure, since so strongly coupled a carrier may well trap itself and hop, which a large polaron's model doesn't describe. None of these numbers for the holes counts as a value, since the crystal would distort, and since in r²SCAN another valley at a point near k = (0, 0, 0.42), or a flat stretch of the band, lies within 0.05 eV of their edge, and the model leaves that out.", "The remaining notes are on the crystal's structure and ground state.", "The crystal lies 10 meV per atom above another structure of this formula, a measured one (COD 4324085) in space group P3_121."]}, "run_times": {"this_property": ["r²SCAN DFPT Γ-point phonons, permittivity and Born charges with their ground state (9 atoms, 5×5×5 k-mesh, further k-points of its own for the field's response): 8 s on 16 vCPUs (AMD EPYC).", "r²SCAN single point with band energies, 4 runs (9 atoms, 5×5×5 k-mesh): from 7 s (bands at 6 k-points) to 19 s (bands at 42 k-points) on 4 vCPUs (Intel Xeon), summing to 46 s.", "Together these used 5.2 vCPU-minutes."]}}